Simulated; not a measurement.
{"formula": "BaCu4Al8", "space_group": "I4/mmm", "property": "orbital make-up of the electronic states", "method": {"name": "r²SCAN, with Löwdin's projections of the states", "program": "our DFT code", "known_error": "In our tests on 61 crystals, our DFT code and VASP agreed within 0.05 eV on a centre and 1 point on a share nine times in ten, but another choice of orbitals often changes a share by 10 to 60% of itself, and typically moves a centre by 0.1 eV, or by 0.3 for an early metal's d and 0.7 for a metal's p."}, "notes": ["Our DFT code projects the states on free atoms' orbitals, made orthogonal by Löwdin's method, and our own script averages over energy, so counts and shares are approximate.", "A shell's centre is the mean energy of the middle 80% of its filled states, over all its element's atoms, and its marks are the means around their 10% and 90% points. Its count includes its share of the bonds, so a formally empty shell has one too.", "Energies are from the Fermi level, and states are counted down to −12 eV, or −17 for Ba 5p and Al 3p. A shell may have gaps between its marks, so its centre is a mean and needn't be a level. Weight in a distant band can pull a mark far out, and the centre too.", "Densities of states are of both spins, and are converged to about 5%, except beside narrow peaks and in dips. Those at the Fermi level are averaged over about 0.1 eV, so beside a steep edge they take in its tail.", "The rest of the states lies in shells that aren't named, such as most elements' outer s, or in no orbital, as between the atoms. Most metals' empty p shells aren't projected on, so their neighbours' counts and shares take in part of that weight.", "The empty d shell of Ba is projected on for the shares, and not for the counts.", "The d shell of Ba is wide enough to take in part of the neighbours' states, so its weight at the Fermi level can be too high.", "These states are calculated without spin–orbit coupling, which would split Ba 5p."], "values": {"filled_shells": {"Ba 5p": {"electrons_per_atom": 5.9, "centre_eV": -13.19, "lower_mark_eV": -13.4, "upper_mark_eV": -9.2}, "Cu 3d": {"electrons_per_atom": 9.7, "centre_eV": -3.95, "lower_mark_eV": -5.0, "upper_mark_eV": -2.9}, "Al 3p": {"electrons_per_atom": 2.4, "centre_eV": -3.98, "lower_mark_eV": -8.6, "upper_mark_eV": -1.0}}, "states_at_the_fermi_level_per_eV_per_atom": 0.23, "mean_states_per_eV_per_atom_in_ranges_from_the_fermi_level": {"−1.5 to 0 eV": 0.27, "−0.3 to 0 eV": 0.24, "0 to 0.3 eV": 0.23, "0 to 1.5 eV": 0.35}, "shares_at_the_fermi_level_percent": {"Al 3p": 50, "Ba 5d": 11, "Cu 3d": 9, "the rest": 29}, "states_at_the_fermi_level_per_eV_per_atom_of_its_element": {"Ba 5d": 0.34, "Cu 3d": 0.067, "Al 3p": 0.19}}, "structure": {"cell": {"a": 8.984, "c": 5.164}, "sites": [["Ba", "2a", 0, 0, 0], ["Cu", "8f", 0.25, 0.25, 0.25], ["Al", "8i", 0.3516, 0, 0], ["Al", "8j", 0.2725, 0.5, 0]], "relaxed_in": "r²SCAN", "starting_structure": "a calculated one, made by putting other elements into a structure from the Materials Project or the Crystallography Open Database and relaxing it with the learned potential PET-OMat"}, "ground_state": {"method": "r²SCAN", "program": "our DFT code", "energy_above_hull_meV_per_atom": 61, "magnetic_order": "none"}, "notes_on_the_results": {"notes": ["Within 1.5 eV of the Fermi level the density of states, per eV and atom and averaged over about 0.1 eV, is highest (0.47) at the lower end of that range. Within 1.5 eV of the Fermi level it is lowest (0.23) at −0.15 eV."]}, "run_times": {"this_property": ["Our DFT code, r²SCAN single point with density of states, 2 runs (13 atoms, 8×8×8 k-mesh, 15×15×15 k-mesh for the density of states): 24 to 27 s each on 16 vCPUs (AMD EPYC).", "Of these, the runs added for the analysis of the shells (methods run: r²SCAN) used 7.2 vCPU-minutes.", "Of these, the runs added for the analysis of the Fermi level (methods run: r²SCAN) used 6.4 vCPU-minutes.", "A calculation may also rest on runs that weren't added for it."]}}